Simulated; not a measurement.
{"formula": "ZrTiN2", "space_group": "P4/mmm", "property": "plasma frequency and Fermi velocity", "method": {"name": "r²SCAN", "program": "The DFT code and BoltzTraP2 26.3.1", "known_error": "In our tests on 28 metals, its plasma frequencies missed the measured ones by 13% in the median and were mostly too high, most of all in the magnets Fe and FeSn, at 1.7 and 2.6 times the measured."}, "notes": ["BoltzTraP2 interpolated the bands from 396 irreducible k-points. The sums over the Fermi surface are at 300 K, without spin–orbit coupling. The plasma frequency is Drude's, unscreened. All electrons are taken to have one mean free path λ, which isn't calculated. Correlations that make electrons heavier are left out."], "caution": "The crystal's structure or ground state is in some doubt; see the notes after the results.", "values": {"plasma_frequency_eV": 7.66, "rms_fermi_velocity_1e5_m_per_s": 7.73, "resistivity_times_mean_free_path_1e-16_ohm_m2": 6.64, "lowest_plasma_frequency_eV": 7.64, "highest_plasma_frequency_eV": 7.69, "resistivity_times_mean_free_path_along_best_axis_1e-16_ohm_m2": 6.5, "resistivity_times_mean_free_path_along_worst_axis_1e-16_ohm_m2": 6.71}, "structure": {"cell": {"a": 3.141, "c": 4.427}, "sites": [["Zr", "1a", 0, 0, 0], ["Ti", "1d", 0.5, 0.5, 0.5], ["N", "1b", 0, 0, 0.5], ["N", "1c", 0.5, 0.5, 0]], "relaxed_in": "r²SCAN", "starting_structure": "an ordered model of a disordered alloy, made by putting other elements into a structure from the Materials Project or the Crystallography Open Database and relaxing it with the learned potential PET-OMat"}, "ground_state": {"method": "r²SCAN", "program": "dft", "energy_above_hull_meV_per_atom": 87, "magnetic_order": "none"}, "notes_on_the_results": {"notes": ["The plasma frequency is 7.64 eV in the ab plane and 7.69 along c, with a root mean square of 7.66.", "The resistivity times λ is 6.71 × 10⁻¹⁶ Ω m² in the ab plane and 6.50 along c, with a harmonic mean of 6.64.", "The remaining notes are on the crystal's structure and ground state.", "Another structure of this formula, one from the Materials Project in space group R-3m, lies 27 meV per atom below the crystal."]}, "run_times": {"this_property": ["r²SCAN single point with band energies, 3 runs (4 atoms, 972 k-points): from 6 s (bands at 168 k-points) to 8 s (bands at 320 k-points) on 4 vCPUs (AMD EPYC), summing to 21 s.", "BoltzTraP2, band interpolation and Boltzmann transport, 2 runs (4 atoms, 4 bands): 8 s (168 irreducible k-points) and 8 s (396 irreducible k-points) on 4 vCPUs (AMD EPYC).", "Together these used 2.5 vCPU-minutes."]}}